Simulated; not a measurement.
{"material": "amorphous Si₂N₂O", "nominal_atomic_percent": {"N": 40.0, "O": 20.0, "Si": 40.0}, "how_its_cells_were_made": "The learned potential PET-MAD-S 1.6 cooled 6 melts of about 100 atoms (starting temperature 3600 to 4200 K) at 79 to 93 K/ps, with its pressure corrected to DFT's, to 45% of their starting temperature, and then to 300 K in a few ps. VASP, in r²SCAN+rVV10 without spin, then relaxed each glass's atoms and volume at 0 K. Springs kept the hot anions from pairing. So fast a quench leaves more disorder than a real glass has, and the composition may really crystallise or unmix.", "cell": "Number 2 of 6. One cell's values scatter about the glass's.", "atoms_in_the_cell": {"N": 40, "O": 20, "Si": 40}, "structure": {"method": "A learned potential's quench, last relaxed in r²SCAN+rVV10 by our DFT code.", "cubic_cell_side_angstrom": 10.619, "positions_angstrom": {"N": [[3.33, 6.56, 6.71], [8.17, 4.16, 1.65], [5.81, 5.75, 5.5], [10.5, 8.81, 1.53], [3.41, 9.88, 2.73], [4.58, 6.6, 9.31], [3.74, 1.93, 3.4], [5.49, 4.42, 7.63], [3.88, 6.79, 1.5], [9.05, 0.26, 9.0], [7.9, 8.51, 2.43], [7.89, 0.28, 1.15], [9.95, 2.21, 5.59], [0.92, 0.04, 4.45], [9.82, 4.71, 5.15], [9.74, 1.63, 2.9], [7.29, 8.03, 5.17], [9.2, 4.79, 10.09], [2.29, 1.67, 6.19], [1.02, 10.14, 9.71], [5.5, 8.98, 1.17], [8.23, 8.54, 10.23], [2.74, 9.43, 5.57], [2.7, 9.02, 0.38], [7.86, 5.69, 3.65], [8.58, 10.52, 4.16], [7.24, 3.55, 5.01], [6.4, 0.01, 9.62], [3.9, 3.7, 5.79], [0.24, 5.92, 2.88], [9.81, 2.08, 0.3], [2.79, 8.46, 8.16], [3.11, 3.07, 8.53], [0.52, 3.56, 1.6], [6.93, 2.18, 2.95], [1.57, 3.54, 4.2], [1.42, 0.61, 1.7], [9.76, 7.72, 4.17], [8.12, 4.12, 7.27], [5.42, 4.18, 2.73]], "O": [[7.53, 9.27, 7.53], [3.74, 0.15, 9.02], [7.73, 2.53, 9.49], [5.13, 0.99, 1.54], [1.75, 8.1, 3.36], [0.53, 10.32, 7.15], [5.2, 1.66, 7.39], [5.15, 2.25, 9.86], [6.75, 6.83, 7.73], [6.88, 4.98, 9.62], [0.62, 1.88, 8.47], [2.78, 4.66, 2.2], [2.23, 6.16, 9.68], [1.09, 3.93, 6.91], [6.86, 6.5, 0.91], [5.11, 8.66, 6.63], [3.08, 2.08, 0.73], [5.7, 7.16, 3.16], [3.61, 5.93, 4.16], [4.06, 4.43, 0.08]], "Si": [[8.15, 1.01, 2.79], [8.51, 1.31, 10.24], [2.94, 2.65, 4.79], [7.19, 4.02, 3.2], [1.16, 9.77, 0.77], [3.72, 2.95, 10.16], [8.81, 9.02, 1.07], [7.79, 5.29, 0.45], [2.64, 9.6, 9.39], [2.22, 9.54, 3.92], [0.24, 1.85, 1.65], [8.75, 3.46, 5.77], [8.41, 8.8, 4.1], [6.65, 8.17, 6.75], [1.28, 4.51, 2.75], [0.08, 0.34, 8.59], [3.85, 8.61, 1.56], [6.64, 4.47, 6.32], [3.09, 6.81, 8.42], [0.27, 7.66, 2.88], [3.52, 8.35, 6.61], [5.83, 5.8, 8.58], [5.28, 2.4, 2.7], [9.51, 5.96, 4.04], [4.13, 5.46, 2.68], [5.17, 0.95, 8.88], [0.45, 3.61, 5.44], [8.17, 3.99, 8.94], [7.83, 9.65, 9.07], [4.42, 3.13, 7.36], [9.65, 3.74, 0.78], [6.16, 10.51, 0.74], [1.75, 2.62, 7.6], [10.04, 0.89, 4.41], [6.68, 6.64, 4.38], [1.63, 0.08, 6.01], [6.5, 7.77, 1.85], [4.11, 5.45, 5.63], [3.16, 0.93, 2.02], [3.62, 5.99, 10.61]]}}, "density": {"method": "The volume that VASP's r²SCAN+rVV10 gave after the learned potential's quench.", "known_error": "It was 4% from the measured density (root mean square) in 45 oxide glasses and dense films.", "g_per_cm3": 2.78}, "thermal_conductivity": {"method": "Calculated by the harmonic theory of Allen and Feldman, in r²SCAN+rVV10 without spin, by our plane-wave PAW DFT code. That relaxed the cell's atoms again at its volume, to 0.003 eV/Å, and found its force constants by perturbation theory, at 500 eV and Γ. They were interpolated to 4×4×4 wavevectors, with the long-ranged forces of the Born charges. A mode's diffusivity sums its couplings to the others by the heat flux, and we gave that sum's delta function a Gaussian's standard deviation of 1.8 meV, which is four spacings of the lower half of the modes. The modes have Bose–Einstein statistics, and the structure is frozen at every temperature. Anharmonicity, the long free paths of sound waves, any electrons' heat and a film's interfaces are left out.", "known_error": "It usually reads low, and it failed its check on films. For about 55 bulk oxide glasses at room temperature, it gave a median 0.8 of the measured value, and 0.65 to 1.1 for eight in ten. About a quarter of those were measured as diffusivities, which we multiplied by our own heat capacities. For 19 oxide and nitride films the median was 0.8 too, but that range was 0.5 to 1.6, and it predicted the changes between one laboratory's films no better than assuming none. In–Zn and In–Ga–Zn oxides read 0.45 to 0.75, and no oxide of Hf or Zr could be checked. Other temperatures are nearly unchecked, and the cold values can be much lower still, as Si₃N₄'s was at 100 K.", "cautions": ["Some of these results are doubtful; see the notes after them."], "at_300_k_w_per_m_k": 1.26, "along_x_y_and_z_at_300_k_w_per_m_k": [1.22, 1.22, 1.34], "by_temperature_w_per_m_k": {"100 K": 0.466, "150 K": 0.748, "200 K": 0.968, "250 K": 1.13, "300 K": 1.26, "400 K": 1.43, "500 K": 1.54, "600 K": 1.61}, "notes_on_the_results": {"cautions": ["In this cell, halving or doubling the Gaussian changes the value at 100 K by 14%."]}}, "dielectric_response": {"method": "Perturbation theory in r²SCAN+rVV10 by our DFT code, on a shifted 2×2×2 mesh, with the ions' part from the harmonic modes at Γ. One soft mode can dominate that part in a cell.", "known_error": "These weren't themselves checked against measurements. In 356 oxide cells both constants were a median 2% above those of a method in VASP, whose static constant erred by about 25% against measured oxides. That one was 1.6 to 1.8 times too high for five of nine films with much La or Zr, and only 0.4 to 0.6 of the four highest measured constants, those of Nb₂O₅, SrTa₂O₆, LaLuO₃ and a bismuth borate.", "electronic_dielectric_constant": 3.36, "static_dielectric_constant": 6.86, "mean_born_charges_e": {"N": -2.27, "O": -1.91, "Si": 3.23}}, "run_times": ["r²SCAN+rVV10 relaxation, perturbation theory with a field and Allen–Feldman sums in our DFT code (100 atoms): 388 s on 16 vCPUs (AMD EPYC)."]}